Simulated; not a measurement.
{"formula": "Sr2MnAs2", "space_group": "Ibam", "property": "magnetocrystalline anisotropy and orbital moments", "method": {"name": "r²SCAN with spin–orbit coupling, in the projected form, by second variation", "program": "dft", "known_error": "On insulators with first-row d³ or high-spin d⁵ ions in our tests, it missed the measured anisotropy by up to 0.35 meV per magnetic atom. On eight of those in the DFT code, second variation missed by up to 0.13 meV, which was half of that crystal's measured value, and gave the wrong sign for one with a tiny anisotropy. r²SCAN has no unique form for spins that can tilt. On 60 random magnets with small cells, in the DFT code but with older PAW data and coarser k-meshes, the spin–orbit part in its multicollinear form, which we trust less, differed from the projected form's by a median of 21%, and had the other sign for 6. In the projected form, second variation came within 10% of self-consistent runs for 56 of the 58 of those that had both."}, "notes": ["These values belong to the calculated collinear order, which may well not be the real one, and another order would have others.", "The anisotropy is for 0 K, and includes the dipolar energy. We haven't tested the orbital moments against measurements.", "The remaining notes are on the crystal's structure and ground state.", "Without a U, the gap in r²SCAN+rVV10 of a compound with moments on an open d shell can be several times too narrow.", "r²SCAN+rVV10 can choose the wrong magnetic order, or give one to a crystal that really has none."], "structure": {"cell": {"a": 6.72, "b": 12.798, "c": 6.26}, "sites": [["Sr", "8j", 0.1847, 0.3575, 0], ["Mn", "4a", 0, 0, 0.25], ["As", "8j", 0.2134, 0.1117, 0]], "relaxed_in": "r²SCAN+rVV10", "starting_structure": "a calculated one, made by putting other elements into a structure from the Materials Project or the Crystallography Open Database and relaxing it with the learned potential PET-OMat"}, "values": {"anisotropy_constant_MJ_per_m3": 0.0079, "anisotropy_energy_meV_per_magnetic_atom": 0.0066, "easy_axis": "[1 −0.20 0]", "hard_axis": "c", "direction_is_clear_of_the_known_error": false, "orbital_moments_μB": {"spins along [1 −0.20 0]": {"Mn": 0.016}, "spins along [0.73 1 0]": {"Mn": 0.016}}}, "ground_state": {"method": "r²SCAN+rVV10", "program": "dft", "energy_above_hull_meV_per_atom": 0, "magnetic_order": "antiferromagnetic"}, "notes_on_the_results": {"notes": ["In the calculated order, spins are opposed in all of the Mn–Mn pairs at 3.13 Å. The real crystal's pattern can be another.", "Spin–orbit coupling is added to the collinear state by second variation. In r²SCAN the spin moments within atomic spheres are Mn ±3.97 μB. Without spin–orbit coupling, and on a rough k-mesh, the gap is about 1.5 eV.", "The easiest direction comes out as [1 −0.20 0]. Spins along [0.73 1 0] cost 0.0066 meV per magnetic atom more, and along c, the hardest, 0.1433. The barrier between the first two is K = 0.0079 MJ/m³. K is less than semilocal functionals usually miss by in an insulator, so which direction is easier isn't settled. The order has less symmetry than the crystal, and this is for the domain whose spins are reversed by the shortest step along [1 −1 1] and kept by that along [111].", "In meV per magnetic atom, the energy along [0.73 1 0] less that along [1 −0.20 0] is made of +0.0066 from spin–orbit coupling in second variation and +0.0000 from the dipolar fields between the atoms (without a sample's shape). Half the change in each element's spin–orbit energy is Sr +0.0063, Mn +0.0003, As −0.0002. That splits what two elements cause together equally between them, and would add up to the first part if second order were exact.", "Orbital moments are means over a site's atoms, projected on orthogonalised (Löwdin) atomic orbitals, in second variation, and positive where parallel to the atom's spin.", "The dipolar part is summed over the spin density of the run without spin–orbit coupling. It leaves out each atom's field on itself, taking an atom to be all the points that lie nearest to it. With touching spheres as the atoms, it would be −0.0002 meV per magnetic atom, in place of +0.0000.", "In its projected form, r²SCAN sees the spin density only along the direction that is being tested, so a tilt of the spins away from that direction has no exchange field.", "The finest k-mesh has 200 points, with a smearing of 0.05 eV. The directions are compared by their free energies at that smearing. The PAW data and the cutoff, of 528 eV, are the defaults of the DFT code."]}, "run_times": {"this_property": ["r²SCAN single point (20 atoms, 25 k-points, spin-polarised): 26 s on 8 vCPUs (Intel Xeon).", "NumPy and SciPy, dipolar sum over the spin density: 15 s on 8 vCPUs (Intel Xeon).", "r²SCAN single point with force-theorem magnetic anisotropy, continued from the converged state, 2 runs (20 atoms, 25 k-points, spin-polarised): 2.0 min and 7.3 min (200-point k-mesh for the non-self-consistent bands) on 8 vCPUs (Intel Xeon).", "Together these used 81 vCPU-minutes."]}}